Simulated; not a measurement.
{"formula": "V4CAs2N", "space_group": "P-3m1", "property": "plasma frequency and Fermi velocity", "method": {"name": "r²SCAN", "program": "The DFT code and BoltzTraP2 26.3.1", "known_error": "In our tests on 28 metals, its plasma frequencies missed the measured ones by 13% in the median and were mostly too high, most of all in the magnets Fe and FeSn, at 1.7 and 2.6 times the measured."}, "notes": ["BoltzTraP2 interpolated the bands from 256 irreducible k-points. The sums over the Fermi surface are at 300 K, without spin–orbit coupling. The plasma frequency is Drude's, unscreened. All electrons are taken to have one mean free path λ, which isn't calculated. Correlations that make electrons heavier are left out.", "These are the figures of the magnetic order that is given, and can change much with that order.", "The remaining notes are on the crystal's structure and ground state.", "r²SCAN can give a metal moments that are too large, or that the real one lacks, and can choose the wrong order."], "structure": {"cell": {"a": 3.097, "c": 11.405}, "sites": [["V", "2d", "1/3", "2/3", 0.0908], ["V", "2d", "1/3", "2/3", 0.4122], ["C", "1a", 0, 0, 0], ["As", "2d", "1/3", "2/3", 0.7503], ["N", "1b", 0, 0, 0.5]], "relaxed_in": "r²SCAN", "starting_structure": "a calculated one from the Open Quantum Materials Database"}, "values": {"plasma_frequency_eV": 3.24, "rms_fermi_velocity_1e5_m_per_s": 2.73, "resistivity_times_mean_free_path_1e-16_ohm_m2": 13.7, "lowest_plasma_frequency_eV": 3.13, "highest_plasma_frequency_eV": 3.44, "resistivity_times_mean_free_path_along_best_axis_1e-16_ohm_m2": 13.1, "resistivity_times_mean_free_path_along_worst_axis_1e-16_ohm_m2": 15.1}, "ground_state": {"method": "r²SCAN", "program": "dft", "energy_above_hull_meV_per_atom": 87, "magnetic_order": "antiferromagnetic"}, "notes_on_the_results": {"notes": ["The plasma frequency is 3.13 eV in the ab plane and 3.44 along c, with a root mean square of 3.24. On their own k-mesh, these sums have 0.64 states per eV and atom at the Fermi level.", "The resistivity times λ is 13.1 × 10⁻¹⁶ Ω m² in the ab plane and 15.1 along c, with a harmonic mean of 13.7."]}, "run_times": {"this_property": ["r²SCAN single point with band energies, 3 runs (8 atoms, 1,152 k-points, spin-polarised): from 16 s (bands at 100 k-points) to 27 s (bands at 320 k-points) on 16 vCPUs (AMD EPYC), summing to 61 s.", "BoltzTraP2, band interpolation and Boltzmann transport, 2 runs (8 atoms, 12 bands): 5 s (256 irreducible k-points) and 6 s (100 irreducible k-points) on 4 vCPUs (AMD EPYC).", "Together these used 17 vCPU-minutes."]}}